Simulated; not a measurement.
{"formula": "Cs2CdPdCl6", "space_group": "I4/mmm", "property": "refractive index and optical absorption", "method": {"name": "r²SCAN+rVV10 by independent particles, moved to HSE06's gap, without excitons, local fields, phonons or spin–orbit coupling", "program": "dft", "known_error": "In our tests on 54 crystals with direct gaps over 1.2 eV, it missed the refractive index measured below the gap by 3% on average, while Abbe numbers were about a quarter too high, and absorption near the edge was often only half the measured."}, "notes": ["The onsets share the error of HSE06's gap. We have no test on such crystals, and in our tests on nine compounds of Pd, Pt or Ir without moments, none an oxide, fluoride or chloride, HSE06 missed the measured gap by 0.3 eV on average, either way.", "Coordinates of k are in the reciprocal axes of the conventional cell."], "caution": "Some of these results are doubtful; see the notes after them.", "values": {"refractive_index_at_long_wavelengths": 2.02, "electronic_permittivity": 4.1, "refractive_index_at_589_nm": 2.4, "refractive_index_at_589_nm_by_polarisation": {"across c": 2.29, "along c": 2.6}, "birefringence_at_long_wavelengths": 0.026, "birefringence_at_589_nm": 0.309, "abbe_number": null, "onset_of_direct_absorption_at_1_per_μm_eV": 2.26, "onset_above_band_gap_eV": 0.43, "onset_of_direct_absorption_at_10_per_μm_eV": 2.31, "direct_absorption_at_589_nm_per_μm": 0, "efficiency_of_an_ideal_solar_cell_0.5_μm_thick_by_direct_absorption_percent": 12.4}, "structure": {"cell": {"a": 7.165, "c": 10.937}, "sites": [["Cs", "4d", 0, 0.5, 0.25], ["Cd", "2a", 0, 0, 0], ["Pd", "2b", 0, 0, 0.5], ["Cl", "4e", 0, 0, 0.2213], ["Cl", "8h", 0.27, 0.27, 0]], "relaxed_in": "r²SCAN+rVV10", "starting_structure": "a calculated one from the Open Quantum Materials Database"}, "ground_state": {"method": "r²SCAN+rVV10", "program": "dft", "energy_above_hull_meV_per_atom": 37, "magnetic_order": "none"}, "notes_on_the_results": {"notes": ["Every transition is moved up by 1.22 eV, which makes the least direct gap 2.26 eV, as in HSE06. The band gap in HSE06 is 1.83 eV, and without phonons nothing is absorbed between the two.", "The transition across r²SCAN+rVV10's least direct gap, at the zone-boundary point k = (0.5, 0.5, 0.5), is weak: its Kane energy 2|p|²/m is 0.97 eV, as a mean over polarisations (0.00 across c and 2.9 along c). No transition at that point up to 3.0 eV higher has a mean Kane energy of 1 eV. But absorption is strong just above that gap, so the transition across the least direct gap doesn't describe the edge.", "Some polarisation reaches 1 per μm at 2.26 eV, and at 2.43 eV all of them do, a spread of 0.16 eV. By axis, it is first reached at 2.43 eV across c and 2.26 eV along c.", "Up to 9 eV, the mean ε₂, smoothed by 0.1 eV, has peaks of 5.4 at 2.6 eV, 3.8 at 4.2 eV and 2.4 at 5.5 eV.", "The mean index rises by 0.6134 from 656 to 486 nm, for an Abbe number of 2.3, which doesn't count, since the crystal absorbs at or near those wavelengths.", "Sunlight (AM1.5G) offers 18.8 mA/cm² above the band gap of 1.83 eV, of which a film 500 nm thick on a mirror, with no reflection at its front, absorbs 8.9 by direct transitions. With only the radiative loss of a perfect absorber with that gap, a film's efficiency would be 12.4%. With so indirect a gap a real film also absorbs with a phonon's help, as silicon does, and could be far more efficient. That is as uncertain as the absorption near the edge.", "The shift exceeds the gap that it corrects, so the strength of the absorption near the edge is uncertain.", "The remaining notes are on the crystal's structure and ground state.", "In our tests on compounds of Rh, Ir, Pd, Pt or Au with oxygen or a halogen, so narrow a gap in r²SCAN+rVV10 was typically 45 to 65% narrower than HSE06's, which may itself be too wide."]}, "run_times": {"this_property": ["HSE06 single point with band energies (10 atoms, 75 k-points, bands at 4 k-points): 27 s on 16 vCPUs (Intel Xeon).", "r²SCAN+rVV10 single point with independent-particle optics (10 atoms, 5×5×5 k-mesh, 105 bands, k·p interpolation between the k-points): 68 s on 4 vCPUs (Intel Xeon).", "r²SCAN+rVV10 single point with independent-particle optics (10 atoms, 5×5×5 k-mesh, 1 k-point for the optics, 21 empty bands): 50 s on 4 vCPUs (Intel Xeon).", "Together these used 15 vCPU-minutes."]}}